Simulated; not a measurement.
{"formula": "HgCd3S4", "space_group": "P-43m", "property": "point defect", "of": {"defect": "Li on Cd's site"}, "method": {"name": "r²SCAN+rVV10 supercell at one k-point, searched from several starting structures in PBEsol, corrected for its size, and set against HSE06's band edges", "program": "VASP 6.6.1, with our DFT code for the band edges and the permittivity, and pydefect 0.10.1 for the correction", "known_error": "Twenty-four acceptors' levels were 0.26 eV from measured ones on average, and mostly too deep; formation energies were 0.5 eV off for Schottky and Frenkel pairs, nearly all in halides, and a like calculation of neutral oxygen vacancies was 0.8 eV off."}, "notes": ["Charges from +1 to −1 were calculated, in a supercell of 48 atoms whose images lie 10.2 Å apart. There, at one mean-value k-point, away from Γ, VASP relaxed ten defect structures with PBEsol, and then, with r²SCAN+rVV10, the best at each charge that the defect held. A relaxation stops, often at its first step in the second functional, once it is predicted to gain under 4 meV more in the first or 8 meV in the second, and that gain is counted. One that runs out of steps may have up to 50 meV left. The size correction (after Kumagai and Oba) uses a static permittivity of 11.4.", "This Li has no valence electron left to give once the defect's charge is −1, so at +1 the further holes are on the host's atoms. Only the nearest neighbours are listed, so longer bonds may be left out.", "The remaining notes are on the crystal's structure and ground state.", "Without spin–orbit coupling, a narrow gap in r²SCAN+rVV10 of a compound of Sb, Te, Hg or Tl can be too wide as well as too narrow."], "values": {"host_band_gap_eV": 1.66, "stable_charges": [1, -1], "transition_levels": [{"charges": "+1/-1", "above_valence_band_eV": 0.33, "below_conduction_band_eV": 1.33}], "formation_energy_with_fermi_level_at_valence_band_top_eV": {"+1": 0.62, "-1": 1.29}, "formation_energy_with_fermi_level_in_mid_gap_eV": 0.46, "growth_for_these_energies": {"favours_the_defect": "most", "chemical_potentials_from_elements_at_0_K_eV": {"Li": -2.27, "Cd": -1.57}, "in_equilibrium_with": ["the phases into which the crystal would decompose, in its place", "elemental S", "solid CdS from the Materials Project", "solid Li₂S from the Materials Project"]}}, "structure": {"cell": {"a": 5.861}, "sites": [["Hg", "1a", 0, 0, 0], ["Cd", "3c", 0, 0.5, 0.5], ["S", "4e", 0.2518, 0.2518, 0.2518]], "relaxed_in": "r²SCAN+rVV10", "starting_structure": "a calculated one from the Alexandria database"}, "ground_state": {"method": "r²SCAN+rVV10", "program": "our DFT code", "energy_above_hull_meV_per_atom": 15, "magnetic_order": "none"}, "notes_on_the_results": {"notes": ["Aligned by the mean electrostatic potential, HSE06's valence-band top lies 0.36 eV below r²SCAN+rVV10's, and its conduction-band bottom 0.28 eV above r²SCAN+rVV10's, whose gap is 1.03 eV with the supercell's settings. These values leave out spin–orbit coupling, which hardly changes the ground state's gap. Unless it is said below, a deep level stays put while those edges move, so its depth changes by that edge's shift.", "The level (+1/−1) takes more than one electron at once (negative U), and there the charge 0 lies 0.25 eV higher by a hydrogen-like estimate.", "At a charge of −1, it has 4 S at 2.43 Å, where Cd had 4 S at 2.53 Å. At a charge of +1, it has 4 S at 2.31 to 2.43 Å, where Cd had 4 S at 2.53 Å, and lies 0.4 Å off the site, and 2 S atoms have moved 1.0 to 1.1 Å off their sites, and two S have formed a bond of 2.11 Å.", "These energies put the crystal 15 meV per atom above its competing phases of other formulas, which is within the functional's error, so it is taken as level with them, which narrows the chemical potentials' range or fixes them.", "With the Fermi level less than 0.38 eV below the conduction-band bottom its energy is below zero, so it would form until it had pushed the Fermi level back."]}, "run_times": {"this_property": ["Our DFT code, r²SCAN single point, 2 runs (8 atoms): 5 s (54 k-points) and 10 s (256 k-points) on 4 vCPUs (AMD EPYC).", "Our DFT code, r²SCAN single point with band energies, 3 runs (8 atoms): from 6 s (5×5×5 k-mesh, bands at 4 k-points) to 8 s (54 k-points, bands at 19 k-points) on 4 vCPUs (AMD EPYC), summing to 21 s.", "Our DFT code, HSE06 single point (8 atoms, 5×5×5 k-mesh): 24 s on 16 vCPUs (AMD EPYC).", "Our DFT code, r²SCAN DFPT Γ-point phonons, permittivity and Born charges with their ground state (8 atoms, 108 k-points, 500-point k-mesh for the density and further k-points of its own for the field's response): 48 s on 16 vCPUs (AMD EPYC).", "pydefect, finite-size charge corrections, 13 runs: 2 to 4 s each on 4 vCPUs, summing to 28 s.", "Its runs, timed or not, include those on the perfect crystal, and any on an element, but not those behind its hull of competing phases."]}}